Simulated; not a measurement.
{"formula": "NaBrO3", "space_group": "P2_13", "property": "the elastic constants, and the bulk, shear and Young's moduli", "method": {"name": "small strains, starting from the crystal as relaxed in r²SCAN+D3", "program": "our DFT code", "run_in": "r²SCAN+D3", "as_run": ["Our DFT code strained the relaxed crystal, in r²SCAN+D3."], "in_general": "The cell is strained slightly along each independent direction, its atoms are relaxed, and the elastic constants are read from the stresses, in the ground state's own method and magnetic order. The moduli are Hill's means for a dense polycrystal at 0 K. They say how a perfect crystal gives at first, and nothing of when it yields or breaks. Our DFT code, VASP or ABINIT gives the forces and stresses, and our own scripts fit the constants to them. Outside our DFT code they also relax the atoms, and they correct VASP's stress for its cutoff."}, "notes": ["Our DFT code strained the relaxed crystal, in r²SCAN+D3."], "structure": {"cell": {"a": 6.621}, "sites": [["Na", "4a", 0.0775, 0.0775, 0.0775], ["Br", "4a", 0.403, 0.403, 0.403], ["O", "12b", 0.0055, 0.216, 0.4009]], "relaxed_in": "r²SCAN+D3", "starting_structure": "a measured one from the Crystallography Open Database"}, "values": {"bulk_modulus_in_GPa": 36, "shear_modulus_in_GPa": 20, "Young's_modulus_in_GPa": 51}, "notes_on_the_results": {"notes": ["Elastic constants in GPa (atoms relaxed under strains of about 1%): C₁₁ = 68.6, C₁₂ = 19.3, C₄₄ = 17.5.", "A polycrystal, by Hill's mean: bulk modulus 35.7 GPa, shear modulus 20.1 GPa, Young's modulus 50.8 GPa, Poisson's ratio 0.26."]}, "run_times": {"this_calculation": ["Our DFT code, r²SCAN+D3 relaxation in a fixed cell for the elastic constants, 2 runs (20 atoms, 54 k-points): 31 s (8 steps) and 55 s (6 steps) on 16 vCPUs (AMD EPYC).", "Our DFT code, r²SCAN+D3 relaxation in a fixed cell for the elastic constants (20 atoms, 54 k-points, 2 steps): 12 s on 4 vCPUs (AMD EPYC).", "Together these used 24 vCPU-minutes."]}}